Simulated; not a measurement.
{"formula": "ScNiAu2", "space_group": "I-4m2", "property": "relaxed structure and formation energy", "method": {"name": "r²SCAN", "program": "our DFT code", "known_error": "On alloys and other crystals with few anions or none in our tests, it missed measured formation enthalpies by 0.05 eV per atom and volumes by 1.5% on average. Its competing phases and elements may have used any of our builds. Put on one zero, their energies agreed within 0.13 meV per atom in nine of ten, but about one magnetic run in fifty ended in another state."}, "notes": ["A learned potential took the relaxation's first steps, and DFT finished it. No distortion of lower symmetry was looked for, except any that an order of spins or orbitals brings, so the crystal may be unstable against one.", "The values with spin–orbit coupling rest on a further run, with no atom moved. All the others leave it out. In our tests on six compounds, our DFT code and VASP differed by 0.01 eV per atom on average in the coupling's effect on the formation energy.", "The hull is built from a list of measured and predicted phases of these elements, in the same method. Most of those were relaxed by a learned potential and then loosely by DFT, which in a few left the potential's cell as it was.", "In our tests the cohesive energies of 22 transition metals missed by 0.4 eV per atom on average, and a compound carries its elements' errors in proportion.", "The states at the Fermi level are averaged over about 0.1 eV.", "A label such as Au1 counts that element's sites, in the structure's order.", "The formation energy is relative to hcp Sc (ferromagnetic in r²SCAN, unlike the real metal; the moments lower that metal by about 40 meV per Sc atom), ferromagnetic fcc Ni and fcc Au.", "Our list of phases has no other structure of this formula, so none was compared."], "values": {"formation_energy_eV_per_atom": -0.542, "energy_above_hull_meV_per_atom": 113, "cohesive_energy_eV_per_atom": 4.42, "band_gap_eV": 0.0, "states_at_fermi_level_per_eV_per_atom": 0.32, "unenhanced_sommerfeld_coefficient_mJ_per_K2_per_mol_of_atoms": 0.75, "density_g_per_cm3": 12.92, "volume_Å3_per_atom": 15.99, "magnetic_order": "none", "formation_energy_with_spin_orbit_eV_per_atom": -0.568, "band_gap_with_spin_orbit_eV": 0.0, "states_at_fermi_level_with_spin_orbit_per_eV_per_atom": 0.33, "dimensions_of_bonding": 3, "is_polar": false, "nearest_neighbours_Å": {"Ni–Au": 2.79, "Sc–Au": 2.79}, "neighbours": {"Sc": "8 Au (4 at 2.79 and 4 at 2.85 Å) and 4 Ni at 2.85 Å [cuboctahedron]", "Ni": "8 Au (4 at 2.79 and 4 at 2.85 Å) and 4 Sc at 2.85 Å [cuboctahedron]", "Au1": "4 Sc at 2.79 Å, 4 Ni at 2.85 Å and 4 Au at 2.85 Å [cuboctahedron]", "Au2": "4 Ni at 2.79 Å, 4 Sc at 2.85 Å and 4 Au at 2.85 Å [cuboctahedron]"}, "shortest_distances_of_other_pairs_Å": {"Sc–Sc": 3.94, "Ni–Ni": 3.94}, "lowest_mixture_of_other_formulas": [{"formula": "ScAu2", "space_group": "I4/mmm", "share_of_atoms": 0.75, "formation_energy_eV_per_atom": -0.874, "structure_is_from": "the Materials Project"}, {"formula": "Ni", "share_of_atoms": 0.25}], "energy_above_that_mixture_meV_per_atom": 113}, "structure": {"cell": {"a": 3.942, "c": 8.232}, "sites": [["Sc", "2a", 0, 0, 0], ["Ni", "2c", 0, 0.5, 0.25], ["Au", "2b", 0, 0, 0.5], ["Au", "2d", 0, 0.5, 0.75]], "relaxed_in": "r²SCAN", "before_relaxation": {"source": "a calculated one from the Alexandria database", "space_group": "I-4m2", "cell": {"a": 3.987, "c": 8.306}, "sites": [["Sc", "2a", 0, 0, 0], ["Ni", "2c", 0, 0.5, 0.25], ["Au", "2b", 0, 0, 0.5], ["Au", "2d", 0, 0.5, 0.75]]}}, "notes_on_the_results": {"notes": ["No lower state came from starting with parallel or opposed spins."]}, "run_times": {"relaxation_and_ground_state": ["The learned potential PET-OMat, first guess at the structure, which DFT may not use (4 atoms): 8 s on 4 vCPUs (AMD EPYC).", "Our DFT code, r²SCAN single point, 7 runs: from 8 s (4 atoms, 600 k-points, light settings) to 47 s (8 atoms, 300 k-points, spin-polarised, light settings) on 4 vCPUs (Intel Xeon), summing to 2.2 min.", "Our DFT code, r²SCAN single point (8 atoms, 300 k-points, spin-polarised, light settings): 16 s on 16 vCPUs (Intel Xeon).", "Our DFT code, r²SCAN relaxation (4 atoms, 600 k-points, 4 steps): 19 s on 4 vCPUs (Intel Xeon).", "Our DFT code, r²SCAN relaxation (4 atoms, 3,456 k-points, 5 steps): 19 s on 16 vCPUs (Intel Xeon).", "Our DFT code, r²SCAN single point with band energies (4 atoms, 800 k-points, bands at 278 k-points): 26 s on 4 vCPUs (Intel Xeon).", "Our DFT code, r²SCAN single point with density of states (4 atoms, 3,087 k-points): 34 s on 4 vCPUs (Intel Xeon).", "Our DFT code, r²SCAN+SOC single point with density of states (4 atoms, 3,087 k-points): 70 s on 16 vCPUs (Intel Xeon).", "Together these used 43 vCPU-minutes."]}}